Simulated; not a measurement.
{"formula": "La2MgFeO6", "space_group": "C2/m", "property": "dielectric response", "method": {"name": "r²SCAN+U (U = 2.5 eV on Fe) finite displacements for the vibrations and the Born charges, by forces and Berry phases, and HSE06 perturbation theory for the electronic permittivity, at 0 K, in its magnetic order and averaged over that order's domains", "program": "dft", "known_error": "In our tests of this method on magnetic insulators in which HSE06 gave a value, most of them with a U, the electronic permittivity was typically 5% from the measured one (12 crystals, whose mean errors reached 10%), and the static one typically 7% (15, many measured at room temperature, whose mean errors reached 21%)."}, "notes": ["Perturbation theory here doesn't take r²SCAN with spin, so the electronic permittivity is HSE06's, on the same structure.", "The indices and the reflectance, at normal incidence, hold well below the gap and above the vibrations, and the polarisability is by Clausius and Mossotti's relation. A single permittivity is a mean over directions, and the single index and the reflectance follow from the mean electronic permittivity. The principal indices are listed lowest first, and the birefringence is their spread.", "Tensors have x along a and y in the plane of a and b, and a Born tensor is that of the atom at its site's listed position, with a row for each direction of the field. An element's sites are numbered in the structure's order.", "The listed frequencies are harmonic, at Γ and transverse, with each degenerate set given once. Stability away from Γ wasn't calculated.", "The remaining notes are on the crystal's structure and ground state.", "In our tests on oxides, the gap in r²SCAN with a U missed measured ones by 0.5 eV on average, and was about as often too wide as too narrow.", "r²SCAN+U can choose the wrong magnetic order, or give one to a crystal that really has none."], "caution": "Some of these results are doubtful; see the notes after them.", "values": {"static_permittivity": 27.3, "electronic_permittivity": 5.13, "ionic_permittivity": 22.2, "refractive_index": 2.26, "principal_refractive_indices": [2.131, 2.304, 2.352], "birefringence": 0.222, "reflectance_below_the_gap": 0.15, "electronic_polarisability_Å3_per_formula_unit": 16.5, "static_permittivity_tensor": [[23.2, 0, 0], [0, 36.3, 0], [0, 0, 22.4]], "electronic_permittivity_tensor": [[5.16, 0, -0.48], [0, 5.31, 0], [-0.48, 0, 4.92]], "born_charges_e": [{"site": "La", "mean": 4.29, "tensor": [[4.31, 0, -0.18], [0, 4.19, 0], [-0.66, 0, 4.37]]}, {"site": "Mg", "mean": 2.66, "tensor": [[2.33, 0, -0.71], [0, 2.87, 0], [-0.03, 0, 2.77]]}, {"site": "Fe", "mean": 3.61, "tensor": [[3.82, 0, -0.18], [0, 3.56, 0], [0.19, 0, 3.46]]}, {"site": "O1", "mean": -2.69, "tensor": [[-2.54, 0, 0.11], [0, -2.4, 0], [0.11, 0, -3.13]]}, {"site": "O2", "mean": -2.37, "tensor": [[-2.42, 0.43, 0.26], [0.53, -2.5, -0.28], [0.24, -0.28, -2.18]]}], "infrared_active_frequencies_cm-1": [130, 169, 184, 237, 271, 276, 348, 356, 374, 393, 398, 410, 526, 607, 634], "permittivity_that_each_adds": [8.56, 3.54, 3.12, 0.01, 0.21, 2.17, 1.18, 1.56, 0.32, 0.03, 0.34, 0.45, 0.15, 0.35, 0.22], "other_optical_frequencies_cm-1": [85, 96, 129, 151, 158, 278, 377, 418, 434, 440, 445, 681], "highest_polar_longitudinal_frequency_cm-1": 719}, "structure": {"cell": {"a": 9.618, "b": 5.406, "c": 5.503, "beta": 123.24}, "sites": [["La", "4i", 0.2472, 0, 0.7437], ["Mg", "2a", 0, 0, 0], ["Fe", "2d", 0, 0.5, 0.5], ["O", "4i", 0.2471, 0, 0.1685], ["O", "8j", 0.0422, 0.2588, 0.3063]], "relaxed_in": "r²SCAN+U (U = 2.5 eV on Fe)", "starting_structure": "a calculated one from the Materials Project"}, "ground_state": {"method": "r²SCAN+U", "program": "dft", "energy_above_hull_meV_per_atom": 15, "magnetic_order": "antiferromagnetic"}, "notes_on_the_results": {"notes": ["Of the 22.2 that the ions add to the mean permittivity, 8.56 comes from the vibration at 130 cm⁻¹ (kinetic energy 53% O, 34% La and 11% Fe), 3.54 from that at 169 cm⁻¹ (39% O, 38% La and 19% Fe) and 3.12 from that at 184 cm⁻¹ (38% La, 34% O and 23% Fe). The polar vibrations' mean frequency, weighted by what each adds and taken over inverse squares, is 168 cm⁻¹.", "The lowest optical vibration's kinetic energy is 71% O and 29% La, and the highest one's 100% O.", "Where the gap without exact exchange is narrow or closed, as it is here, HSE06's electronic permittivity can be far off.", "The structure's symmetry forbids piezoelectricity.", "For comparison, the crystal was relaxed again and calculated wholly in PBEsol, with a U of 3.5 eV on Fe. Its volume there is 1.4% smaller. Its gap on the k-mesh is then 1.05 eV. That gives a mean electronic permittivity of 6.42 and a static one of 30.0, with the lowest vibration at 81 cm⁻¹. That relaxation, and any run in PBEsol with phonons or Berry phases, count in this record's times, but not in its values.", "The remaining notes are on the crystal's structure and ground state.", "The crystal's relaxation began in space group P-1 with 10 atoms in the primitive cell, and ended within 0.03 Å of the higher symmetry of space group C2/m.", "In rougher runs, whose k-points may differ, another magnetic order lies only 1.8 meV per Fe above the one that is given, and has a gap in r²SCAN+U that is about 0.3 eV narrower."]}, "run_times": {"this_property": ["r²SCAN+U finite-difference Γ-point phonons with their ground state (20 atoms, 96 k-points, spin-polarised): 8.9 min on 16 vCPUs (Intel Xeon).", "r²SCAN+U single point with Berry-phase polarisation, 31 runs (20 atoms, 245 k-points, spin-polarised): 39 s to 2.8 min each on 16 vCPUs, summing to 51 min.", "HSE06 single point (20 atoms, 36 k-points, spin-polarised): 17 min on 16 vCPUs (Intel Xeon).", "HSE06 DFPT permittivity and Born charges with their ground state (20 atoms, 36 k-points, further k-points of its own for the field's response, spin-polarised): 9.7 min on 32 vCPUs (Intel Xeon).", "PBEsol+U single point, 4 runs (20 atoms, spin-polarised): from 13 s (24 k-points, light settings) to 29 s (36 k-points) on 4 vCPUs (Intel Xeon), summing to 74 s.", "PBEsol+U single point (20 atoms, 168 k-points, spin-polarised): 37 s on 16 vCPUs (Intel Xeon).", "PBEsol+U search for the lowest filling of the orbitals, 2 runs (20 atoms, 12 k-points, spin-polarised, light settings): 9 to 12 s each on 4 vCPUs (Intel Xeon).", "PBEsol+U relaxation (20 atoms, 80 k-points, spin-polarised, 6 steps): 27 s on 16 vCPUs (Intel Xeon).", "PBEsol+U single point with band energies, 3 runs (20 atoms, 168 k-points, spin-polarised): from 17 s (bands at 68 k-points) to 37 s (bands at 144 k-points) on 16 vCPUs, summing to 74 s.", "PBEsol+U DFPT Γ-point phonons, permittivity and Born charges with their ground state (20 atoms, 96 k-points, further k-points of its own for the field's response, spin-polarised): 5.8 min on 16 vCPUs (Intel Xeon).", "Together these used 28 vCPU-hours."]}}